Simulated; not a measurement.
{"formula": "TiNiP", "space_group": "Pnma", "property": "surface energy and work function", "of": {"face": "(0 0 1)", "termination": "Ni, with P at 0.40 Å beneath it as cut"}, "method": {"name": "r²SCAN on a slab", "program": "dft", "known_error": "In our r²SCAN tests, work functions were 0.2 eV too low on average and up to 0.7 (37 faces of 16 crystals), and five elements' mean surface energies within 21% of measurement; compounds' are untested."}, "notes": ["The slab has no spin, so any moment that Ni would take up at the face is left out.", "The surface stress is rough: in our test on one face of a metal, it went from 0.8 to 1.9 N/m with the mesh and the thickness.", "The slab is bare and stoichiometric. A learned potential (PET-OMat) chose its cut and starting positions, from which r²SCAN relaxed it. A reconstruction may have been missed, and no other thickness was tried."], "caution": "The crystal's structure or ground state is in some doubt; see the notes after the results.", "structure": {"cell": {"a": 6.039, "b": 3.555, "c": 6.88}, "sites": [["Ti", "4c", 0.025, 0.25, 0.1756], ["Ni", "4c", 0.1474, 0.25, 0.5641], ["P", "4c", 0.2701, 0.25, 0.878]], "relaxed_in": "r²SCAN", "starting_structure": "a calculated one from the Materials Project", "slab": {"atoms": 24, "thickness_A": 13.8, "surface_cell": {"a": 3.55, "b": 6.04, "gamma": 90.0}}}, "values": {"surface_energy_J_per_m2": 2.26, "work_function_eV": 4.47, "tensile_surface_stress_averaged_over_directions_N_per_m": 1.9, "outer_atoms_move_out_from_slab_middle_A": {"Ni": -0.2}}, "ground_state": {"method": "r²SCAN", "program": "dft", "energy_above_hull_meV_per_atom": 0, "magnetic_order": "none"}, "notes_on_the_results": {"notes": ["The cut breaks 18.6 Ni–P (2.25 Å), 18.6 Ti–Ni (2.77 to 2.81 Å), 9.3 Ni–Ni (2.67 Å), 9.3 Ti–P (2.53 Å) and 9.3 Ti–Ti (3.01 Å) bonds per nm², for the two new faces together.", "Another cut of this face gives 2.33 J/m².", "The remaining notes are on the crystal's structure and ground state.", "Learned potentials relaxed some other structures of this formula and put them higher, and DFT didn't calculate them, so one may still be lower."]}, "run_times": {"this_property": ["The learned potential PET-OMat, first guess at the structure, which DFT may not use (12 atoms): 10 s on 4 vCPUs (AMD EPYC).", "The learned potential PET-OMat, screening and relaxations of candidate slabs, 3 runs (at most 112 atoms): from 38 s (1 face) to 2.8 min (13 faces) on 16 vCPUs (AMD EPYC), summing to 4.1 min.", "r²SCAN relaxation in a fixed cell, 4 runs (cell with vacuum, 5 steps): from 23 s (24 atoms, 66 k-points) to 79 s (60 atoms, 24 k-points) on 16 vCPUs (AMD EPYC), summing to 2.7 min.", "r²SCAN single point, 7 runs: from 16 s (12 atoms, 1,408 k-points) to 84 s (60 atoms, 48 k-points, cell with vacuum) on 16 vCPUs (AMD EPYC), summing to 3.9 min.", "Together these used 2.9 vCPU-hours.", "These runs were for 4 cuts of its faces together."]}}